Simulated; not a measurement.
{"formula": "Pr2O2Te", "space_group": "I4/mmm", "property": "point defect", "of": {"defect": "O vacancy"}, "method": {"name": "DD-RSH-CAM supercell at one k-point, with the atoms held where r²SCAN left them after a search in PBEsol, and corrected for its size", "program": "VASP 6.6.1, with our DFT code for the band gap and the permittivities, and pydefect 0.10.1 for the correction", "known_error": "Seven anion vacancies' levels were 0.2 eV from measured ones on average."}, "notes": ["Charges from +2 to 0 were calculated, in a supercell of 60 atoms whose images lie 11.6 Å apart. There, at one mean-value k-point, away from Γ, VASP relaxed six defect structures with PBEsol, and then, with r²SCAN, the best at each charge that the defect held. A relaxation stops, often at its first step in the second functional, once it is predicted to gain under 4 meV more in the first or 8 meV in the second, and that gain is counted. One that runs out of steps may have up to 50 meV left. The size correction (after Kumagai and Oba) uses a static permittivity of 14 to 23 by axis.", "VASP then ran DD-RSH-CAM on three of the defect's structures and on the perfect cell, with the atoms held. Those are the states that were stable in r²SCAN or might become so, and the hybrid hasn't tested any other charge. The valence-band top is the perfect cell's highest level, moved by r²SCAN's step from its k-point to the true top, and the gap of 2.7 eV is DD-RSH-CAM's by our DFT code. These values leave out spin–orbit coupling, which narrows the ground state's gap by 0.12 eV. The 4f electrons of Pr are held in the core, so any band edge, level or trapping that they would bring is left out. DD-RSH-CAM's share of exact exchange falls from 100% at short range to 16% at long range, which is the inverse of the crystal's electronic permittivity, and is half way between at 0.4 Å.", "In our tests on nine oxides of Zn, Cd or main-group metals, DD-RSH-CAM's gap was always wider than the measured one, by 0.7 eV on average. So this gap may be too wide, and levels may lie nearer one edge or both than is given.", "The remaining notes are on the crystal's structure and ground state.", "Pr is calculated as trivalent, with its 4f electrons held in the core, so their moment and levels are left out. Its PAW file is pslibrary's, regenerated with an added f projector that was set by agreement with VASP.", "Pr's filled 4f level can really lie above the anions' bands, and narrow the gap greatly.", "The gap in r²SCAN is usually too narrow, unless a real 4f level lies inside it.", "With spin–orbit coupling a gap in r²SCAN is usually too narrow, so it needn't be nearer the real one than the gap without.", "The ground state's values with spin–orbit coupling are our DFT code's without it, plus the changes that VASP finds in r²SCAN, since our DFT code can't add it with our PAW files that hold 4f electrons in the core."], "caution": "Some of these results are doubtful; see the notes after them.", "structure": {"cell": {"a": 4.097, "c": 13.063}, "sites": [["Pr", "4e", 0, 0, 0.3406], ["O", "4d", 0, 0.5, 0.25], ["Te", "2a", 0, 0, 0]], "relaxed_in": "r²SCAN", "starting_structure": "a measured one from the Crystallography Open Database"}, "values": {"host_band_gap_eV": 2.67, "stable_charges": [2, 1, 0], "further_charges_may_be_stable": true, "transition_levels": [{"charges": "+2/+1", "above_valence_band_eV": 0.77, "below_conduction_band_eV": 1.89}, {"charges": "+1/0", "above_valence_band_eV": 1.72, "below_conduction_band_eV": 0.95}]}, "ground_state": {"method": "r²SCAN", "program": "our DFT code", "energy_above_hull_meV_per_atom": 0, "magnetic_order_without_4f_moments": "none"}, "notes_on_the_results": {"notes": ["As the Fermi level rises through the gap, the defect's charge goes from +2 to +1, then 0. (+2/+1) lies 0.77 eV above the valence-band top and 1.89 eV below the conduction-band bottom. (+1/0) lies 1.72 eV above the valence-band top and 0.95 eV below the conduction-band bottom. No negative state was found to be stable in the gap.", "Counting from the valence-band top, the study from r²SCAN's energies, in HSE06's gap of 2.4 eV, has (+2/+1) at 0.74 eV; (+1/0) at 1.72 eV. That puts (+2/+1) 1.63 eV and (+1/0) 0.64 eV below HSE06's conduction-band bottom.", "At a charge of +2, its 4 nearest Pr (at first 2.37 Å away) move about 0.25 Å outwards. At a charge of +1, with one unpaired electron and 91% of the atoms' spin on four Pr, its 4 nearest Pr (at first 2.37 Å away) move about 0.1 Å outwards. At a charge of 0, its 4 nearest Pr (at first 2.37 Å away) move about 0.05 Å outwards.", "No run was made at a negative charge, since the search stops where PBEsol shows no level of the defect's own for more electrons, so such a state isn't ruled out.", "The remaining notes are on the crystal's structure and ground state.", "The ground state's band edges weren't searched for again with spin–orbit coupling, so its gap with that may be too wide."]}, "run_times": {"this_property": ["Our DFT code, r²SCAN DFPT permittivity and Born charges with their ground state (5 atoms, 147 k-points, 256-point k-mesh for the field's response in a reduced basis, 1,872-point k-mesh for the sum of the electric susceptibility): 1.8 min on 4 vCPUs (AMD EPYC 9R45).", "Our DFT code, RPA@r²SCAN dielectric matrix at one q-point with its ground state (5 atoms, 9 k-points, 984 empty bands, 150 eV screening cutoff): 9 s on 16 vCPUs (Intel Xeon).", "Our DFT code, DD-RSH-CAM single point (5 atoms, 147 k-points): 14 s on 16 vCPUs (AMD EPYC).", "Our DFT code, DD-RSH-CAM's screened stand-in single point with band energies (5 atoms, 147 k-points, bands at 4 k-points): 42 s on 16 vCPUs (AMD EPYC).", "Our DFT code, r²SCAN single point (5 atoms, 100 k-points): 9 s on 4 vCPUs (Intel Xeon).", "Our DFT code, HSE06 single point with band energies (5 atoms, 147 k-points, bands at 4 k-points): 44 s on 16 vCPUs (AMD EPYC).", "Our DFT code, r²SCAN single point with band energies (5 atoms, 147 k-points, bands at 4 k-points): 11 s on 4 vCPUs (Intel Xeon).", "Our DFT code, r²SCAN DFPT Γ-point phonons, permittivity and Born charges with their ground state (5 atoms, 147 k-points, 256-point k-mesh for the field's response in a reduced basis, 1,872-point k-mesh for the sum of the electric susceptibility): 3.2 min on 4 vCPUs (Intel Xeon).", "pydefect, finite-size charge corrections, 8 runs: 2 to 3 s each on 4 vCPUs, summing to 21 s.", "Its runs, timed or not, include those on the perfect crystal, and the semilocal search for the defect's structures."]}}